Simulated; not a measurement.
{"formula": "Sc6Pt2S", "space_group": "P2_1/c", "property": "relaxed structure and formation energy", "method": {"name": "r²SCAN", "program": "dft", "known_error": "On alloys and other crystals with few anions or none in our tests, it missed measured formation enthalpies by 0.05 eV per atom and volumes by 1.5% on average. Its competing phases and elements may have used any of our builds. Put on one zero, their energies agreed within 0.13 meV per atom in nine of ten, but about one magnetic run in fifty ended in another state."}, "notes": ["A learned potential took the relaxation's first steps, and DFT finished it. No distortion of lower symmetry was looked for, except any that an order of spins or orbitals brings, so the crystal may be unstable against one.", "The values with spin–orbit coupling rest on a further run, with no atom moved and the spins started along c. All the others leave it out.", "The hull is built from a list of measured and predicted phases of these elements, in the same method. Most of those were relaxed by a learned potential and then loosely by DFT, which in a few left the potential's cell as it was.", "In our tests the cohesive energies of 22 transition metals missed by 0.4 eV per atom on average, and a compound carries its elements' errors in proportion.", "The states at the Fermi level are averaged over about 0.1 eV.", "A label such as Sc1 counts that element's sites, in the structure's order.", "The formation energy is relative to hcp Sc (ferromagnetic in r²SCAN, unlike the real metal; the moments lower that metal by about 40 meV per Sc atom), fcc Pt and orthorhombic S₈.", "Our list of phases has no other structure of this formula, so none was compared."], "caution": "Some of these results are doubtful; see the notes after them.", "structure": {"cell": {"a": 6.114, "b": 6.681, "c": 10.97, "beta": 121.8}, "sites": [["Sc", "4e", 0.1194, 0.0372, 0.2563], ["Sc", "4e", 0.2539, 0.6717, 0.0661], ["Sc", "4e", 0.3991, 0.1891, 0.0651], ["Pt", "4e", 0.3077, 0.1041, 0.7606], ["S", "2a", 0, 0, 0]], "relaxed_in": "r²SCAN", "before_relaxation": {"source": "a calculated one from the Alexandria database", "space_group": "P2_1/c", "cell": {"a": 6.094, "b": 6.74, "c": 10.971, "beta": 122.15}, "sites": [["Sc", "4e", 0.1215, 0.0345, 0.2571], ["Sc", "4e", 0.2474, 0.6708, 0.0636], ["Sc", "4e", 0.4012, 0.1885, 0.064], ["Pt", "4e", 0.3073, 0.1064, 0.7574], ["S", "2a", 0, 0, 0]]}}, "values": {"formation_energy_eV_per_atom": -1.088, "energy_above_hull_meV_per_atom": 82, "cohesive_energy_eV_per_atom": 5.36, "band_gap_eV": 0.0, "states_at_fermi_level_per_eV_per_atom": 0.85, "unenhanced_sommerfeld_coefficient_mJ_per_K2_per_mol_of_atoms": 2.01, "density_g_per_cm3": 6.03, "volume_Å3_per_atom": 21.16, "magnetic_order": "ferromagnetic", "kind_of_order_is_decided_in_this_method": false, "net_moment_μB_per_formula_unit": 0.52, "formation_energy_with_spin_orbit_eV_per_atom": -1.087, "band_gap_with_spin_orbit_eV": 0.0, "states_at_fermi_level_with_spin_orbit_per_eV_per_atom": 0.84, "dimensions_of_bonding": 3, "is_polar": false, "nearest_neighbours_Å": {"Sc–S": 2.49, "Sc–Pt": 2.65}, "neighbours": {"Sc1": "1 S at 2.52 Å, 2 Pt at 2.65 and 2.69 Å and 10 Sc at 3.35 to 3.62 Å", "Sc2": "1 S at 2.56 Å, 2 Pt at 2.70 and 2.77 Å and 10 Sc at 3.26 to 3.60 Å [1 more Pt at 3.45 Å]", "Sc3": "1 S at 2.49 Å, 3 Pt (1 at 2.66, 1 at 2.84 and 1 at 3.14 Å) and 10 Sc at 3.26 to 3.60 Å", "Pt": "7 Sc at 2.65 to 3.14 Å", "S": "6 Sc (2 at 2.49, 2 at 2.52 and 2 at 2.56 Å) [SSc₆ octahedron]"}, "lowest_mixture_of_other_formulas": [{"formula": "Sc2Pt", "space_group": "Pnma", "share_of_atoms": 0.667, "formation_energy_eV_per_atom": -1.047, "structure_is_from": "the Materials Project"}, {"formula": "ScS", "space_group": "P6_3/mmc", "share_of_atoms": 0.222, "formation_energy_eV_per_atom": -2.123, "structure_is_by_analogy": true}, {"formula": "Sc", "share_of_atoms": 0.111}], "energy_above_that_mixture_meV_per_atom": 82}, "notes_on_the_results": {"notes": ["The magnetic order is undecided, since a rougher run with opposed spins, which are slight within the atomic spheres, ended near or below parallel spins and wasn't followed up. DFT often gives a metal weak moments that the real one lacks, so this one's may not be real."]}, "run_times": {"relaxation_and_ground_state": ["The learned potential PET-MAD, first guess at the structure, which DFT may not use (18 atoms): 17 s on 4 vCPUs (AMD EPYC).", "r²SCAN single point (18 atoms, 24 k-points, spin-polarised): 89 s on 4 vCPUs (Intel Xeon).", "r²SCAN single point, 12 runs (18 atoms): from 15 s (90 k-points, light settings) to 2.3 min (90 k-points, spin-polarised, light settings) on 16 vCPUs, summing to 13 min.", "r²SCAN relaxation (18 atoms, 96 k-points, spin-polarised, 5 steps): 2.5 min on 16 vCPUs (Intel Xeon).", "r²SCAN single point with band energies (18 atoms, 252 k-points, bands at 200 k-points, spin-polarised): 3.8 min on 16 vCPUs (Intel Xeon).", "r²SCAN single point with density of states (18 atoms, 60 k-points, 480-point k-mesh for the density of states, spin-polarised): 52 s on 16 vCPUs (Intel Xeon).", "r²SCAN+SOC single point with density of states (18 atoms, 60 k-points, 480-point k-mesh for the density of states): 4.9 min on 16 vCPUs (Intel Xeon).", "Together these used 6.8 vCPU-hours."]}}